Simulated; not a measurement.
{"formula": "Sr2Pd5As4", "space_group": "Fmmm", "property": "electric field gradients and quadrupole couplings", "method": {"name": "r²SCAN", "program": "dft", "known_error": "In our tests on 74 crystals, 83 quadrupole couplings of various elements lay typically 10% from the measured ones, and within 25% four times in five, though small ones can be far off."}, "notes": ["The gradients are for atoms at rest. Vzz is the tensor's principal value of largest size. A coupling is the size of eQVzz/h, for the isotope's tabulated quadrupole moment Q (Stone, IAEA, INDC(NDS)-0833, 2021). A site's number counts its element's sites in the structure's order."], "caution": "Some of these results are doubtful; see the notes after them.", "values": {"sites": {"Sr": {"Vzz_1e21_V_per_m2": 3.95, "asymmetry": 0.27, "isotope": "87Sr", "quadrupole_coupling_size_MHz": 29.2, "highest_NQR_line_MHz": 4.83}, "Pd1": {"Vzz_1e21_V_per_m2": null}, "Pd2": {"Vzz_1e21_V_per_m2": null}, "Pd3": {"Vzz_1e21_V_per_m2": null}, "As": {"Vzz_1e21_V_per_m2": -5.6, "asymmetry": 0.92, "Vzz_axis": "at 50° to its shortest bond (to Pd)", "isotope": "75As", "quadrupole_coupling_size_MHz": 42.1, "highest_NQR_line_MHz": 23.8}}}, "structure": {"cell": {"a": 5.855, "b": 10.506, "c": 14.72}, "sites": [["Sr", "8i", 0, 0, 0.3595], ["Pd", "4a", 0, 0, 0], ["Pd", "8e", 0.25, 0.25, 0], ["Pd", "8f", 0.25, 0.25, 0.25], ["As", "16m", 0, 0.1594, 0.1251]], "relaxed_in": "r²SCAN", "starting_structure": "a calculated one from the Alexandria database"}, "ground_state": {"method": "r²SCAN", "program": "dft", "energy_above_hull_meV_per_atom": 106, "magnetic_order": "none"}, "notes_on_the_results": {"notes": ["In 10²¹ V/m², Vzz comes out as −2.23 (asymmetry 0.32) at Pd1, −3.57 (asymmetry 0.35) at Pd2 and +4.99 (asymmetry 0.40) at Pd3. That isn't given as a value, since it's what is left of large parts that cancel, on which our codes have disagreed.", "By Löwdin's projections, As's p orbital along the axis of Vzz holds 1.27 electrons, and the two across it 1.19 each on average. These counts move charge from anions to cations, so they compare only between sites with like neighbours, and to about 0.03 electron. In our tests an imbalance of under 0.2 electron followed the gradient poorly.", "At Sr, a coarser mesh of k-points may change the gradient by up to a quarter, or by 0.04 × 10²¹ V/m² where it is small.", "Where the asymmetry is near 1, Vzz's sign and axis say little."]}, "run_times": {"this_property": ["r²SCAN single point with electric field gradients, 2 runs (11 atoms): 7 s (480 k-points) and 10 s (864 k-points) on 16 vCPUs (AMD EPYC).", "r²SCAN single point (11 atoms, 480 k-points): 10 s on 16 vCPUs (AMD EPYC).", "Together these used 7.2 vCPU-minutes."]}}